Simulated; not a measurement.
{"formula": "BaNb2F12", "space_group": "P1", "property": "second-order optical susceptibility", "method": {"name": "r²SCAN perturbation theory to third order, for the electrons at low frequency with the ions held", "program": "The DFT code, with our own scripts for the figures over directions", "known_error": "In our tests on 17 crystals with gaps over 1.5 eV in r²SCAN, a main entry was typically 15% from the one measured with infrared light and at worst 3 times it, in NaNO₂, and small entries were far rougher."}, "notes": ["The response has local fields but no excitons, and keeps r²SCAN's own gap, which is about 5.5 eV on its k-mesh, though a mesh can miss the band edges.", "d is half of χ⁽²⁾, in Voigt's notation with x along a and y in the plane of a and b. Symmetry, and Kleinman's at low frequency, gives the entries that aren't listed, and all change sign in the inverted crystal.", "A powder's d is Kurtz and Perry's root mean square over orientations, which ignores phase matching. The largest d is a size, without its sign.", "Miller's ratio is the powder's d over the cube of the mean linear susceptibility.", "The remaining notes are on the crystal's structure and ground state.", "The gap of a halide in r²SCAN is typically 25 to 35% too narrow, by our tests."], "caution": "The crystal's structure or ground state is in some doubt; see the notes after the results.", "values": {"powder_d_pm_per_V": 0.28, "largest_d_with_pump_and_harmonic_polarised_alike_pm_per_V": 0.52, "light_polarised_for_that_d": "at θ = 33° from z and φ = −74° from x", "d_pm_per_V": {"d33": 0.4, "d22": -0.25, "d32": 0.16, "d16": 0.1, "d13": 0.09, "d23": -0.09, "d31": 0.07, "d11": 0.07, "d12": -0.04, "d14": -0.02}, "refractive_indices_for_light_polarised": {"at θ = 72° from z and φ = −121° from x": 1.47, "at θ = 87° from z and φ = −30° from x": 1.481, "at θ = 18° from z and φ = 69° from x": 1.495}, "miller_ratio_pm_per_V": 0.163}, "structure": {"cell": {"a": 5.683, "b": 5.68, "c": 8.769, "alpha": 79.09, "beta": 85.63, "gamma": 62.79}, "sites": [["Ba", "1a", 0, 0, 0], ["Nb", "1a", 0.3573, 0.2681, 0.2209], ["Nb", "1a", 0.3333, 0.4605, 0.6364], ["F", "1a", 0.0032, 0.7093, 0.5547], ["F", "1a", 0.124, 0.1261, 0.2978], ["F", "1a", 0.2249, 0.6231, 0.261], ["F", "1a", 0.6496, 0.1953, 0.751], ["F", "1a", 0.4478, 1.0128, 0.0743], ["F", "1a", 0.279, 0.6889, 0.7812], ["F", "1a", 0.3731, 0.2385, 0.4745], ["F", "1a", 0.547, 0.4095, 0.0618], ["F", "1a", 0.5361, 0.5908, 0.5058], ["F", "1a", 0.7065, 0.0223, 0.2833], ["F", "1a", 1.1684, 0.2578, 0.7583], ["F", "1a", 1.0705, 0.4709, 0.0599]], "relaxed_in": "r²SCAN", "starting_structure": "a calculated one from the Open Quantum Materials Database"}, "ground_state": {"method": "r²SCAN", "program": "dft", "energy_above_hull_meV_per_atom": 26, "magnetic_order": "none"}, "notes_on_the_results": {"notes": ["The remaining notes are on the crystal's structure and ground state.", "The crystal's relaxation moved far from the starting structure."]}, "run_times": {"this_property": ["r²SCAN DFPT Raman tensors and χ⁽²⁾ with their ground state (15 atoms, 18 k-points, further k-points of its own for the field's response): 39 s on 16 vCPUs (Intel Xeon)."]}}